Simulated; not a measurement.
{"formula": "Ti2Cu4Zn", "space_group": "Immm", "property": "plasma frequency and Fermi velocity", "method": {"name": "r²SCAN", "program": "The DFT code and BoltzTraP2 26.3.1", "known_error": "In our tests on 28 metals, its plasma frequencies missed the measured ones by 13% in the median and were mostly too high, most of all in the magnets Fe and FeSn, at 1.7 and 2.6 times the measured."}, "notes": ["BoltzTraP2 interpolated the bands from 410 irreducible k-points. The sums over the Fermi surface are at 300 K, without spin–orbit coupling. The plasma frequency is Drude's, unscreened. All electrons are taken to have one mean free path λ, which isn't calculated. Correlations that make electrons heavier are left out."], "structure": {"cell": {"a": 2.555, "b": 4.163, "c": 17.323}, "sites": [["Ti", "4i", 0, 0, 0.4158], ["Cu", "4i", 0, 0, 0.1486], ["Cu", "4j", 0.5, 0, 0.274], ["Zn", "2a", 0, 0, 0]], "relaxed_in": "r²SCAN", "starting_structure": "a calculated one from the Alexandria database"}, "values": {"plasma_frequency_eV": 4.48, "rms_fermi_velocity_1e5_m_per_s": 4.25, "resistivity_times_mean_free_path_1e-16_ohm_m2": 11.1, "lowest_plasma_frequency_eV": 2.54, "highest_plasma_frequency_eV": 6.5, "resistivity_times_mean_free_path_along_best_axis_1e-16_ohm_m2": 5.56, "resistivity_times_mean_free_path_along_worst_axis_1e-16_ohm_m2": 29.5}, "ground_state": {"method": "r²SCAN", "program": "dft", "energy_above_hull_meV_per_atom": 81, "magnetic_order": "none"}, "notes_on_the_results": {"notes": ["The plasma frequency is 6.50 eV along a, 3.40 along b and 2.54 along c, with a root mean square of 4.48. On their own k-mesh, these sums have 0.56 states per eV and atom at the Fermi level.", "The resistivity times λ is 5.56 × 10⁻¹⁶ Ω m² along a, 17.6 along b and 29.5 along c, with a harmonic mean of 11.1."]}, "run_times": {"this_property": ["r²SCAN single point with band energies (7 atoms, 512 k-points, bands at 141 k-points): 18 s on 4 vCPUs (AMD EPYC).", "r²SCAN single point with band energies, 2 runs (7 atoms, 512 k-points): 11 s (bands at 410 k-points) and 11 s (bands at 320 k-points) on 16 vCPUs (AMD EPYC).", "BoltzTraP2, band interpolation and Boltzmann transport, 2 runs (7 atoms, 7 bands): 4 s (141 irreducible k-points) and 6 s (410 irreducible k-points) on 4 vCPUs (AMD EPYC).", "Together these used 7.7 vCPU-minutes."]}}